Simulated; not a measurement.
{"formula": "Mg2RhSn2", "space_group": "C2/m", "property": "plasma frequency and Fermi velocity", "method": {"name": "r²SCAN", "program": "The DFT code and BoltzTraP2 26.3.1", "known_error": "In our tests on 28 metals, its plasma frequencies missed the measured ones by 13% in the median and were mostly too high, most of all in the magnets Fe and FeSn, at 1.7 and 2.6 times the measured."}, "notes": ["BoltzTraP2 interpolated the bands from 2008 irreducible k-points. The sums over the Fermi surface are at 300 K, without spin–orbit coupling. The plasma frequency is Drude's, unscreened. All electrons are taken to have one mean free path λ, which isn't calculated. Correlations that make electrons heavier are left out."], "values": {"plasma_frequency_eV": 4.71, "rms_fermi_velocity_1e5_m_per_s": 7.13, "resistivity_times_mean_free_path_1e-16_ohm_m2": 16.9, "lowest_plasma_frequency_eV": 3.45, "highest_plasma_frequency_eV": 5.48, "resistivity_times_mean_free_path_along_best_axis_1e-16_ohm_m2": 13.4, "resistivity_times_mean_free_path_along_worst_axis_1e-16_ohm_m2": 28.5}, "structure": {"cell": {"a": 9.986, "b": 4.243, "c": 10.974, "beta": 112.77}, "sites": [["Mg", "4i", 0.0189, 0, 0.1849], ["Mg", "4i", 0.1814, 0, 0.6408], ["Rh", "4i", 0.2983, 0, 0.1774], ["Sn", "4i", 0.3407, 0, 0.9492], ["Sn", "4i", 0.4549, 0, 0.6094]], "relaxed_in": "r²SCAN", "starting_structure": "a calculated one from the Alexandria database"}, "ground_state": {"method": "r²SCAN", "program": "dft", "energy_above_hull_meV_per_atom": 63, "magnetic_order": "none"}, "notes_on_the_results": {"notes": ["The plasma frequency is 5.48 eV along b, 4.97 at 6° from the normal to the ab plane and 3.45 at 6° from a, with a root mean square of 4.71. On their own k-mesh, these sums have 0.36 states per eV and atom at the Fermi level.", "The resistivity times λ is 13.4 × 10⁻¹⁶ Ω m² along b, 14.8 at 7° from the normal to the ab plane and 28.5 at 7° from a, with a harmonic mean of 16.9."]}, "run_times": {"this_property": ["r²SCAN single point with band energies, 8 runs (10 atoms, 240 k-points): from 10 s (bands at 112 k-points) to 29 s (bands at 1,004 k-points) on 16 vCPUs (AMD EPYC), summing to 2.9 min.", "BoltzTraP2, band interpolation and Boltzmann transport, 4 runs (10 atoms, 6 bands): from 6 s (112 irreducible k-points) to 29 s (2,008 irreducible k-points) on 4 vCPUs (AMD EPYC), summing to 54 s.", "Together these used 50 vCPU-minutes."]}}